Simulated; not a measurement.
{"formula": "NbIrS4", "space_group": "Pmn2_1", "property": "lattice thermal conductivity", "of": {"temperature_K": 600}, "method": {"name": "the phonons' Boltzmann equation with three-phonon, four-phonon and isotope scattering, and wave-like tunnelling between branches, on forces from r²SCAN+rVV10", "program": "The DFT code, phono3py 4.13 and FourPhonon 1.3, with our own scripts for the force constants", "known_error": "In our test of r²SCAN+rVV10 near 300 K on 14 crystals of layers or chains, and none of molecules, it was typically a factor of 1.4 from the measured value, and mostly too high."}, "notes": ["The crystal is taken as perfectly ordered, and any mixing of its elements on one kind of site, as in a solid solution, would usually lower the conductivity, and greatly if their masses differ widely.", "The conductivity is a mean over directions, for the perfect lattice as it is at 0 K, whether or not that survives to this temperature.", "The force constants were fitted to the forces in 70 randomly displaced supercells, with Born charges found by perturbation theory with r²SCAN.", "The strongest bonds set the cubic forces' share, which says little of a loosely held atom.", "The carriers' medians are weighted by the heat that each mode carries, and that of the free path needn't be the product of the other two. These medians follow whichever modes still carry the heat, so more scattering can raise them.", "Branches are counted from the lowest at each wavevector.", "The phonons' mesh has 325 wavevectors, and a listed mode's share of the heat is that of all its equivalent wavevectors together. The modes nearest Γ also stand for the longer waves that the mesh misses, so their shares, and those of the lowest frequencies, depend on the mesh.", "Tunnelling between branches is in the conductivity, and is left out of the shares of the heat and of the medians.", "An element's sites are numbered in the order in which the structure lists them.", "Wavevectors q are in the reciprocal axes of the conventional cell.", "The values leave out spin–orbit coupling."], "caution": "Some of these results are doubtful; see the notes after them.", "values": {"conductivity_W_per_m_K": 7.0, "conductivity_by_axis_W_per_m_K": null, "isotopically_pure_conductivity_W_per_m_K": 7.0, "conductivity_in_100_nm_grains_W_per_m_K": 4.9, "frequency_below_which_heat_is_carried_in_100_nm_grains_cm-1": {"50%": 76, "90%": 153}, "percent_of_heat_by_the_lowest_three_branches_in_100_nm_grains": 29, "lattice_thermal_diffusivity_mm2_per_s": 3.4, "isochoric_heat_capacity_MJ_per_m3_K": 2.07, "heat_carriers": {"median_free_path_nm": 32, "median_speed_km_per_s": 2.8, "median_lifetime_ps": 11, "percent_of_heat_capacity_that_carries_half_the_heat": 2.1}, "frequency_below_which_heat_is_carried_cm-1": {"50%": 59, "90%": 139}, "percent_of_heat_by_frequency_cm-1": {"0 to 40": 27, "40 to 60": 25, "60 to 80": 11, "80 to 100": 13, "100 to 120": 6, "120 to 140": 8, "140 to 160": 3, "160 to 180": 3, "over 180": 3}, "percent_of_heat_by_branch": {"1": 12, "2": 12, "3": 11, "4": 8, "5": 13, "6": 5, "7 to 72": 40}, "modes_that_carry_the_most_heat": [{"branch": 5, "at": "q = (1/13, 0, 1/5)", "equivalent_wavevectors": 4, "frequency_cm-1": 44, "speed_km_per_s": 5.3, "lifetime_ps": 36, "percent_of_heat": 3.2}, {"branch": 4, "at": "q = (1/13, 0, 0)", "equivalent_wavevectors": 2, "frequency_cm-1": 43, "speed_km_per_s": 5.6, "lifetime_ps": 39, "percent_of_heat": 2.5}, {"branch": 3, "at": "q = (0, 1/5, 1/5)", "equivalent_wavevectors": 4, "frequency_cm-1": 32, "speed_km_per_s": 5.0, "lifetime_ps": 33, "percent_of_heat": 2.2}, {"branch": 5, "at": "q = (1/13, 1/5, 1/5)", "equivalent_wavevectors": 8, "frequency_cm-1": 51, "speed_km_per_s": 4.2, "lifetime_ps": 16, "percent_of_heat": 1.4}, {"branch": 3, "at": "q = (0, 1/5, 0)", "equivalent_wavevectors": 2, "frequency_cm-1": 31, "speed_km_per_s": 5.1, "lifetime_ps": 35, "percent_of_heat": 1.4}, {"branch": 5, "at": "q = (1/13, 0, 2/5)", "equivalent_wavevectors": 4, "frequency_cm-1": 47, "speed_km_per_s": 4.8, "lifetime_ps": 26, "percent_of_heat": 1.4}, {"branch": 2, "at": "q = (1/13, 1/5, 1/5)", "equivalent_wavevectors": 8, "frequency_cm-1": 32, "speed_km_per_s": 3.3, "lifetime_ps": 21, "percent_of_heat": 1.2}, {"branch": 2, "at": "q = (1/13, 0, 1/5)", "equivalent_wavevectors": 4, "frequency_cm-1": 24, "speed_km_per_s": 3.2, "lifetime_ps": 36, "percent_of_heat": 1.1}], "heat_capacity_weighted_anharmonic_linewidth_percent_of_frequency": 2.0, "cubic_forces_at_classical_thermal_displacements_percent_of_harmonic": 20, "four_phonon_percent_of_heat_carrying_phonons_scattering": 5, "tunnelling_percent_of_conductivity": 3}, "structure": {"cell": {"a": 3.474, "b": 11.287, "c": 11.796}, "sites": [["Ir", "2a", 0, 0.0348, 0], ["Ir", "2a", 0, 0.2421, 0.496], ["Nb", "2a", 0, 0.5507, 1.0029], ["Nb", "2a", 0, 0.7575, 0.4954], ["S", "2a", 0, 0.0583, 0.3949], ["S", "2a", 0, 0.1867, 0.8596], ["S", "2a", 0, 0.3487, 0.1102], ["S", "2a", 0, 0.3921, 0.6385], ["S", "2a", 0, 0.5555, 0.3895], ["S", "2a", 0, 0.7003, 0.8656], ["S", "2a", 0, 0.8513, 0.1004], ["S", "2a", 0, 0.9093, 0.6308]], "relaxed_in": "r²SCAN+rVV10", "starting_structure": "a guess, made by putting other elements into another crystal's structure, and relaxing or resizing it with learned potentials"}, "ground_state": {"method": "r²SCAN+rVV10", "program": "dft", "energy_above_hull_meV_per_atom": 0, "magnetic_order": "none"}, "notes_on_the_results": {"notes": ["The values by direction aren't settled, since the mesh of phonons is too coarse for them.", "The conductivity would be 6% higher without four-phonon scattering, and 9% lower in the relaxation-time approximation.", "Our own correction for the longest sound waves, which phono3py's mesh samples poorly, gives 8% of the conductivity.", "The grains' walls are taken to scatter every phonon. The conductivity in grains includes 0.22 W/(m K) of tunnelling, which was calculated again with the walls' scattering added to the modes' widths.", "Tunnelling isn't calculated again for the mean values without four-phonon scattering and with one isotope of each element, but is held at 0.22 W/(m K).", "By the fitted force constants, the lowest optical mode at Γ is 16 cm⁻¹, moving the atoms mostly along b, with 47% of its kinetic energy on Ir (24% on Ir2 and 24% on Ir1), 30% on S and 22% on Nb (11% on Nb2 and 11% on Nb1); and the lowest mode of the waves that double the cell, at q = (0, 0, 1/2), is 11 cm⁻¹, moving the atoms mostly along b, with 47% of its kinetic energy on Ir (23% on Ir2 and 23% on Ir1), 31% on S and 22% on Nb (11% on Nb2 and 11% on Nb1). Under 40 cm⁻¹ the fit can be off by tens of cm⁻¹, and can hide a weak instability. A mode can be low because its atoms are heavy, so these shares needn't show which atom is held most loosely.", "A separate calculation of its harmonic spectrum, by frozen waves, found no imaginary mode at its own wavevectors.", "The remaining notes are on the crystal's structure and ground state.", "Learned potentials relaxed some other structures of this formula and put them higher, and DFT didn't calculate them, so one may still be lower.", "In r²SCAN+rVV10, a gap as narrow as this crystal's is often half the real one, or less."]}, "run_times": {"this_property": ["Drawing of randomly displaced supercells: 2 s on 4 vCPUs (AMD EPYC).", "r²SCAN+rVV10 single point, 74 runs: from 34 s (96 atoms, 7 k-points) to 5.0 min (120 atoms, 3×3×3 k-mesh) on 16 vCPUs (Intel Xeon), summing to 2.0 h.", "r²SCAN DFPT permittivity and Born charges with their ground state (24 atoms, 96 k-points, further k-points of its own for the field's response): 5.8 min on 16 vCPUs (Intel Xeon).", "phono3py and FourPhonon, phonon Boltzmann transport with three-phonon scattering and randomly sampled four-phonon processes, after a fit of force constants to given forces (24 atoms, 325 three-phonon q-points): 5.5 min on 16 vCPUs (Intel Xeon).", "Together these used 35 vCPU-hours."]}}